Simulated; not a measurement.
{"material": "amorphous SiO₂/largely crystalline HfO₂ with an oxide layer of 75% Sm and 25% P", "family": "dipole layers between amorphous silica and largely crystalline hafnia", "design": {"dopant": "Sm", "codopant": "P", "share": 25}, "added_cations_1e14_per_cm2": {"P": 1.81, "Sm": 5.44}, "method": "Learned potentials made this structure. NEP89 quenched the two films, and PET-MAD relaxed them, and then, with every mass set to 25 u, melted the middle of the stack at 5000 K, held it at 3200 K for 4.5 ps, cooled it to 1400 K in 9 ps and then to 100 K, and relaxed it. r²SCAN in our DFT code at 500 eV (PAW, Γ point, dipole correction) then relaxed it for up to 12 steps, towards 0.12 eV/Å. Atoms tagged 0 stayed where the potentials put them, and those tagged 2 moved as one body. The undoped stacks' and crystalline oxides' values were calculated beforehand in our DFT code, with the same PAW files. A threshold shift is the vacuum step of a blank, which is the same stack with a layer of HfO₂, less this stack's. The learned potential is poor for open 4f shells, so it melted Y in place of Sm, and only the DFT relaxation tells the two apart. There Sm is trivalent, with its 4f electrons held in the core, so their levels are left out of the gap. In trials with P alone, no chain of bonds joined the silica to the hafnia in 3 of 16 cells. The shift of such a cell is that of two separate faces with the oxide between them, and not of a bonded gate stack.", "check_against_measurements": "This method missed its check: for six elements, differences between mean shifts were 0.32 V off, where 0.25 was allowed and predicting no change gives 0.44. That supports a large change's direction, and not its size. The other quantities are unchecked. No measured shift was compared for P. No measured shift was compared for Sm.", "limits": "There is no silicon channel, gate metal or fixed charge, and the layer was put at the interface by hand. The potentials have no explicit long-range electrostatics. PET-MAD's energies favour large dipoles more than r²SCAN's do, so it probably exaggerates differences between layers. The slab's free faces can set its gap. The melt's height is fixed by an assumed volume for each oxide, which the added thickness mostly repeats.", "note": "This is one small glass. Its step scatters from glass to glass by 0.6 to 1.2 V, depending on the layer, so only the mean of many is a prediction. A state's shares are as our DFT code divides it among the atoms, and another division would give other shares.", "caution": "Some of these results are doubtful; see the notes after them.", "zero_of_the_shifts": "The blank only adds HfO₂ to HfO₂, which should shift nothing, yet its vacuum step lies 0.26 ± 0.05 V from that of the stack with no layer, for an unknown cause. So the zero of these shifts is unsure by about that much, and those from the blank were mostly more negative than the measured ones.", "threshold_shift_of_all_cells_V": {"mean": -0.531, "standard_error": 0.08, "cells": 126, "mean_from_the_stack_with_no_layer": -0.278}, "r2SCAN": {"vacuum_step_hafnia_less_silica_eV": -2.031, "slab_gap_eV": 3.913, "highest_filled_state_shares": {"O": 0.96, "Si": 0.01, "Hf": 0.02, "Sm": 0.01, "P": 0.0}, "lowest_empty_state_shares": {"O": 0.39, "Si": 0.0, "Hf": 0.6, "Sm": 0.0, "P": 0.0}, "threshold_shift_V": 0.413, "largest_force_left_eV_per_angstrom": 0.064, "dopants": {"P": {"effective_coordination_number": 3.94, "oxygen_bond_angstrom": 1.534, "share_of_its_oxygens_on_Si": 0.25, "share_of_its_oxygens_on_Hf": 0.5}, "Sm": {"effective_coordination_number": 5.2, "oxygen_bond_angstrom": 2.321, "share_of_its_oxygens_on_Si": 0.25, "share_of_its_oxygens_on_Hf": 0.71}}, "Si_O_Si_bridges": 43, "oxygens_on_one_Si": 10, "O_O_bonds": 0}, "structure_from_the_learned_potentials": {"cell_angstrom": [10.5, 10.5, 29.0], "elements": "O O O O Si O Si O O O O O Si O O Si Si Si O Si Si O O O Si O Si O O Si O O O Si O O O O O Si Si O O Si O O O O O Si Si O O O O O O Si Si O Si O O O Si Si O O Si O O Si O O Hf Hf O O O O O O O O O Hf Hf O Hf O Hf Hf Hf Hf O O Hf O Hf O O O O O O O O Hf Hf O Hf Hf Hf O O O Hf O O O O O O Hf O Hf O O O O O O Hf Hf O O O Hf O O O O Hf Hf O O O Sm Sm O O O O P Sm O Sm O O O O O P O Sm Sm", "tags": "1011000011011110101110010000111011011111000100010111010000001110010100101121121211222112121112222122121112122222112222212112111112122121111222121111111111111111111111", "positions_angstrom": [[4.035, 7.842, 10.313], [8.443, 6.073, 7.542], [3.082, 3.581, 15.312], [5.335, 10.078, 11.554], [9.724, 2.888, 8.024], [2.887, 0.908, 7.728], [4.263, 3.494, 6.696], [10.034, 6.24, 5.533], [0.843, 9.532, 9.715], [0.525, 1.045, 11.516], [4.219, 4.968, 6.029], [8.212, 6.267, 10.078], [3.546, 1.762, 8.923], [5.614, 5.856, 9.805], [8.874, 3.393, 11.514], [7.697, 0.242, 5.554], [1.138, 2.076, 12.631], [8.454, 5.959, 5.909], [7.042, 1.638, 10.822], [2.897, 4.646, 12.106], [4.404, 3.611, 14.422], [3.634, 6.554, 7.891], [2.22, 6.694, 5.727], [7.149, 5.226, 12.159], [1.938, 1.7, 6.642], [7.77, 4.581, 5.319], [6.352, 8.117, 5.813], [4.83, 7.526, 5.669], [7.574, 3.925, 9.3], [6.012, 0.462, 10.377], [4.147, 3.8, 12.791], [3.028, 2.708, 5.94], [8.919, 8.786, 8.71], [8.582, 5.198, 8.9], [8.655, 2.882, 6.836], [9.194, 1.944, 9.257], [6.254, 7.593, 11.634], [5.429, 2.374, 14.871], [2.398, 1.538, 10.03], [8.137, 2.687, 10.254], [7.491, 9.409, 8.197], [9.236, 10.458, 5.11], [0.541, 7.594, 7.627], [1.584, 0.208, 10.591], [6.641, 9.567, 5.081], [3.904, 3.24, 8.288], [10.012, 4.357, 8.658], [6.752, 9.83, 9.527], [6.643, 8.289, 7.396], [4.056, 6.36, 9.577], [6.781, 6.233, 10.905], [2.611, 9.886, 11.488], [7.672, 0.173, 7.188], [2.605, 5.851, 13.159], [0.144, 10.117, 7.395], [0.609, 8.67, 5.226], [5.844, 3.1, 6.525], [0.024, 8.908, 8.475], [0.727, 7.261, 6.027], [7.322, 1.73, 5.001], [8.647, 4.654, 12.518], [1.659, 3.532, 12.098], [3.2, 5.3, 10.575], [1.306, 0.767, 5.47], [0.179, 10.134, 5.764], [4.868, 8.496, 11.586], [0.671, 2.4, 7.443], [9.824, 5.679, 12.665], [3.73, 6.478, 6.293], [7.495, 7.1, 5.267], [4.927, 1.169, 9.444], [7.357, 3.101, 5.908], [7.612, 6.827, 17.106], [5.886, 3.519, 17.618], [7.341, 7.199, 23.571], [3.638, 7.127, 19.707], [2.042, 9.932, 18.612], [8.488, 1.949, 23.998], [7.408, 5.02, 19.705], [8.815, 3.7, 22.185], [4.983, 1.789, 20.286], [2.156, 1.651, 19.994], [3.238, 5.446, 23.996], [0.841, 3.696, 21.993], [0.802, 8.948, 23.951], [3.692, 0.454, 19.245], [0.452, 0.421, 19.571], [8.49, 8.947, 23.999], [9.108, 3.779, 19.405], [6.089, 3.701, 21.986], [2.467, 9.74, 13.467], [6.542, 8.592, 17.431], [1.853, 8.8, 16.789], [7.341, 3.699, 23.572], [3.244, 8.953, 23.995], [6.048, 8.95, 23.94], [4.68, 8.951, 22.465], [0.662, 3.877, 18.665], [9.932, 8.95, 22.476], [3.243, 1.95, 23.994], [10.439, 8.919, 20.317], [3.56, 3.699, 22.178], [8.555, 3.926, 14.098], [5.306, 4.967, 14.865], [4.924, 5.577, 20.405], [3.564, 7.2, 22.185], [5.304, 7.172, 18.551], [4.68, 1.951, 22.465], [7.344, 0.198, 23.572], [0.799, 1.951, 23.953], [9.932, 1.95, 22.477], [2.094, 3.698, 23.575], [5.647, 3.634, 19.507], [9.023, 0.134, 18.76], [8.813, 7.202, 22.18], [6.043, 5.45, 23.943], [2.094, 7.199, 23.576], [6.09, 7.198, 21.984], [0.842, 7.202, 21.992], [3.539, 3.783, 18.96], [3.563, 0.202, 22.178], [7.433, 10.15, 16.476], [4.131, 8.389, 13.059], [2.098, 0.199, 23.577], [7.503, 2.503, 19.496], [0.522, 7.045, 19.795], [2.092, 7.466, 18.478], [9.997, 2.105, 20.38], [0.292, 3.751, 15.467], [0.796, 5.454, 23.944], [0.965, 8.626, 13.686], [8.486, 5.452, 23.995], [4.677, 5.449, 22.467], [6.69, 6.802, 20.004], [6.048, 1.952, 23.939], [5.508, 10.272, 18.29], [2.292, 7.141, 15.741], [1.971, 3.756, 20.11], [7.352, 8.573, 19.467], [8.816, 0.199, 22.186], [0.842, 0.198, 21.996], [6.091, 0.198, 21.986], [9.348, 0.317, 16.832], [9.928, 5.452, 22.471], [3.592, 1.353, 17.466], [5.22, 8.464, 15.991], [2.163, 5.812, 20.351], [0.689, 6.545, 14.126], [6.911, 3.836, 15.904], [9.878, 6.806, 18.141], [3.003, 9.903, 15.514], [0.444, 1.335, 17.601], [2.174, 1.253, 13.542], [9.71, 3.014, 14.753], [4.934, 0.44, 16.077], [10.256, 2.209, 13.57], [4.179, 6.902, 14.752], [4.167, 8.953, 20.358], [8.844, 2.109, 15.667], [9.914, 5.425, 20.417], [9.598, 6.318, 15.687], [0.005, 9.282, 16.445], [9.013, 6.16, 17.057], [8.75, 4.64, 17.393], [7.092, 0.378, 19.867], [2.019, 2.906, 17.038]]}, "structure_after_r2SCAN": {"cell_angstrom": [10.5, 10.5, 29.0], "elements": "O O O O Si O Si O O O O O Si O O Si Si Si O Si Si O O O Si O Si O O Si O O O Si O O O O O Si Si O O Si O O O O O Si Si O O O O O O Si Si O Si O O O Si Si O O Si O O Si O O Hf Hf O O O O O O O O O Hf Hf O Hf O Hf Hf Hf Hf O O Hf O Hf O O O O O O O O Hf Hf O Hf Hf Hf O O O Hf O O O O O O Hf O Hf O O O O O O Hf Hf O O O Hf O O O O Hf Hf O O O Sm Sm O O O O P Sm O Sm O O O O O P O Sm Sm", "tags": "1011000011011110101110010000111011011111000100010111010000001110010100101121121211222112121112222122121112122222112222212112111112122121111222121111111111111111111111", "positions_angstrom": [[4.02, 7.893, 10.255], [8.443, 6.073, 7.542], [3.058, 3.845, 15.121], [5.369, 10.084, 11.561], [9.724, 2.888, 8.024], [2.887, 0.908, 7.728], [4.263, 3.494, 6.696], [10.034, 6.24, 5.533], [0.818, 9.553, 9.717], [0.487, 1.068, 11.494], [4.219, 4.968, 6.029], [8.147, 6.265, 10.036], [3.507, 1.787, 8.924], [5.537, 5.85, 9.769], [8.87, 3.401, 11.418], [7.697, 0.242, 5.554], [1.104, 2.162, 12.546], [8.454, 5.959, 5.909], [7.01, 1.656, 10.784], [2.752, 4.756, 11.974], [4.353, 3.772, 14.192], [3.634, 6.554, 7.891], [2.22, 6.694, 5.727], [7.045, 5.176, 12.054], [1.938, 1.7, 6.642], [7.77, 4.581, 5.319], [6.352, 8.117, 5.813], [4.83, 7.526, 5.669], [7.549, 3.913, 9.234], [5.987, 0.471, 10.365], [4.039, 3.918, 12.58], [3.028, 2.708, 5.94], [8.917, 8.789, 8.711], [8.568, 5.188, 8.882], [8.655, 2.882, 6.836], [9.18, 1.923, 9.228], [6.199, 7.583, 11.605], [5.37, 2.547, 14.628], [2.281, 1.654, 9.958], [8.107, 2.679, 10.19], [7.491, 9.409, 8.197], [9.236, 10.458, 5.11], [0.541, 7.594, 7.627], [1.544, 0.282, 10.524], [6.641, 9.567, 5.081], [3.904, 3.24, 8.288], [10.012, 4.357, 8.658], [6.721, 9.848, 9.502], [6.643, 8.289, 7.396], [4.003, 6.403, 9.535], [6.706, 6.233, 10.844], [2.669, 10.027, 11.36], [7.672, 0.173, 7.188], [2.447, 5.962, 13.014], [0.144, 10.117, 7.395], [0.609, 8.67, 5.226], [5.844, 3.1, 6.525], [0.024, 8.908, 8.475], [0.727, 7.261, 6.027], [7.322, 1.73, 5.001], [8.577, 4.692, 12.352], [1.524, 3.633, 11.989], [3.06, 5.39, 10.458], [1.306, 0.767, 5.47], [0.179, 10.134, 5.764], [4.842, 8.525, 11.537], [0.671, 2.4, 7.443], [9.696, 5.78, 12.419], [3.73, 6.478, 6.293], [7.495, 7.1, 5.267], [4.842, 1.153, 9.496], [7.357, 3.101, 5.908], [7.403, 6.93, 17.044], [5.641, 3.704, 17.421], [7.122, 7.385, 23.413], [3.443, 7.306, 19.568], [1.883, 10.107, 18.469], [8.27, 2.135, 23.841], [7.188, 5.182, 19.558], [8.596, 3.886, 22.028], [4.786, 1.994, 20.124], [1.984, 1.84, 19.835], [3.019, 5.631, 23.839], [0.622, 3.882, 21.836], [0.583, 9.134, 23.794], [3.534, 0.624, 19.086], [0.295, 0.594, 19.406], [8.271, 9.133, 23.842], [8.922, 3.957, 19.288], [5.87, 3.887, 21.829], [2.43, 9.872, 13.326], [6.39, 8.756, 17.296], [1.676, 8.972, 16.652], [7.122, 3.885, 23.415], [3.025, 9.138, 23.838], [5.829, 9.136, 23.783], [4.461, 9.137, 22.308], [0.464, 4.055, 18.592], [9.713, 9.135, 22.319], [3.024, 2.135, 23.837], [10.259, 9.096, 20.164], [3.341, 3.885, 22.02], [8.525, 4.0, 13.912], [5.274, 5.121, 14.587], [4.717, 5.748, 20.249], [3.346, 7.386, 22.028], [5.1, 7.365, 18.404], [4.461, 2.137, 22.308], [7.125, 0.384, 23.415], [0.58, 2.136, 23.796], [9.713, 2.136, 22.32], [1.875, 3.884, 23.418], [5.446, 3.821, 19.308], [8.916, 0.271, 18.572], [8.594, 7.388, 22.023], [5.825, 5.636, 23.785], [1.875, 7.385, 23.419], [5.872, 7.384, 21.827], [0.624, 7.388, 21.834], [3.338, 4.004, 18.786], [3.345, 0.388, 22.021], [7.287, 10.324, 16.362], [4.039, 8.463, 12.97], [1.879, 0.385, 23.42], [7.311, 2.71, 19.232], [0.325, 7.226, 19.633], [1.912, 7.657, 18.352], [9.762, 2.246, 20.236], [0.188, 3.957, 15.308], [0.577, 5.639, 23.787], [0.872, 8.847, 13.46], [8.267, 5.638, 23.838], [4.458, 5.635, 22.31], [6.489, 6.964, 19.853], [5.829, 2.138, 23.782], [5.335, 10.404, 18.16], [2.035, 7.271, 15.677], [1.806, 3.938, 19.99], [7.213, 8.695, 19.318], [8.598, 0.385, 22.029], [0.623, 0.384, 21.839], [5.872, 0.384, 21.828], [9.222, 0.471, 16.651], [9.709, 5.638, 22.314], [3.461, 1.514, 17.322], [5.124, 8.62, 15.839], [1.954, 5.994, 20.218], [0.476, 6.74, 13.947], [6.856, 4.072, 15.752], [9.754, 7.021, 17.909], [2.882, 9.982, 15.384], [0.308, 1.486, 17.427], [2.214, 1.406, 13.428], [9.652, 3.136, 14.62], [4.869, 0.623, 15.88], [10.253, 2.242, 13.538], [4.004, 6.983, 14.698], [3.978, 9.134, 20.212], [8.764, 2.273, 15.55], [9.665, 5.658, 20.258], [9.259, 6.424, 15.491], [-0.158, 9.427, 16.224], [8.826, 6.322, 16.922], [8.64, 4.811, 17.319], [6.966, 0.552, 19.728], [1.921, 3.137, 16.892]]}, "notes_on_the_results": {"known_limit": "Where our DFT code holds a lanthanide's 4f shell in the core, it uses pslibrary's PAW files with an added f projector. That projector was set by agreement with VASP, so a repeat in VASP isn't wholly independent. "}, "run_times": ["melt and quench of 2 cells with the learned potential PET-MAD, 64 runs (166 atoms): 2,978 to 6,451 s each on 4 vCPUs (AMD EPYC, Intel Xeon).", "r²SCAN relaxation in our DFT code, 128 runs (166 atoms): 169 to 1,270 s each on 16 vCPUs (AMD EPYC, Intel Xeon).", "HSE06 single point in our DFT code, 3 runs (166 atoms): 434 to 578 s each on 16 vCPUs (AMD EPYC)."]}